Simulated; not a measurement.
{"formula": "Ba2MnTeSe2", "space_group": "Pnma", "property": "band gap and magnetic moments under pressure", "method": {"name": "r²SCAN+rVV10, from cells of slightly less and more volume with the shape and atoms relaxed, at 0 K", "program": "dft", "known_error": "In our tests of r²SCAN on nine mostly stiff crystals without moments, the gap's dE/d ln V was on average 1.0 eV from the measured one and its dE/dP 7 meV per GPa, though a soft crystal's error per GPa can be many times that, and those tests say nothing of a magnet's slopes."}, "notes": ["The slopes leave out spin–orbit coupling, which can change them.", "The remaining notes are on the crystal's structure and ground state.", "Without a U, the gap in r²SCAN+rVV10 of a compound with moments on an open d shell can be several times too narrow.", "r²SCAN+rVV10 can choose the wrong magnetic order, or give one to a crystal that really has none."], "values": {"gap_slope_with_pressure_meV_per_GPa": -61.7, "gap_slope_with_log_volume_eV": 2.43, "least_direct_gap_slope_with_log_volume_eV": 2.43, "log_moment_slope_with_log_volume": 0.1, "hydrostatic_bulk_modulus_GPa": 39.4}, "structure": {"cell": {"a": 9.248, "b": 4.597, "c": 18.074}, "sites": [["Ba", "4c", 0.0826, 0.25, 0.2122], ["Ba", "4c", 0.2274, 0.25, 0.9573], ["Mn", "4c", 0.1354, 0.25, 0.6371], ["Te", "4c", 0.0034, 0.25, 0.4016], ["Se", "4c", 0.1823, 0.25, 0.7734], ["Se", "4c", 0.3768, 0.25, 0.5733]], "relaxed_in": "r²SCAN+rVV10", "starting_structure": "a calculated one from the Materials Project"}, "ground_state": {"method": "r²SCAN+rVV10", "program": "dft", "energy_above_hull_meV_per_atom": 0, "band_gap_eV": 1.62, "band_gap_with_spin_orbit_eV": 1.56, "magnetic_order": "antiferromagnetic"}, "notes_on_the_results": {"notes": ["With 2% less and more volume (steps of 0.02 in ln V), and the shape and atoms relaxed, in the same magnetic order, the pressure changes by +0.82 and −0.75 GPa, which is a bulk modulus of 39.4 GPa. Each 1% of volume changes a by 0.34%, b by 0.30% and c by 0.36%.", "The r²SCAN+rVV10 gap changes by −50 meV when squeezed and by +47 meV when stretched, so dE/d ln V is 2.43 eV and dE/dP is −61.7 meV per GPa.", "The gap stays direct, so the least direct gap has nearly the same slope.", "The integral of the spin density's size, which is 0.82 μB per atom, changes by −0.21% when squeezed and by +0.20% when stretched, so d ln m/d ln V is 0.10."]}, "run_times": {"this_property": ["r²SCAN+rVV10 relaxation in a fixed cell, 7 runs (48 atoms, 24 k-points, spin-polarised): from 79 s (1 step) to 3.2 min (4 steps) on 16 vCPUs, summing to 16 min.", "r²SCAN+rVV10 single point with band energies, 3 runs (48 atoms, 24 k-points, bands at 40 k-points, spin-polarised): 2.3 to 3.4 min each on 16 vCPUs (AMD EPYC), summing to 8.7 min.", "Together these used 6.7 vCPU-hours."]}}